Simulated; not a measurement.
{"material": "amorphous SiO₂/largely crystalline HfO₂ with an oxide layer of 75% P and 25% La", "family": "dipole layers between amorphous silica and largely crystalline hafnia", "design": {"dopant": "La", "codopant": "P", "share": 75}, "added_cations_1e14_per_cm2": {"La": 1.81, "P": 5.44}, "method": "Learned potentials made this structure. NEP89 quenched the two films, and PET-MAD relaxed them, and then, with every mass set to 25 u, melted the middle of the stack at 5000 K, held it at 3200 K for 4.5 ps, cooled it to 1400 K in 9 ps and then to 100 K, and relaxed it. r²SCAN at 500 eV (PAW, Γ point, dipole correction) then relaxed it for up to 12 steps, towards 0.12 eV/Å. Atoms tagged 0 stayed where the potentials put them, and those tagged 2 moved as one body. The undoped stacks' and crystalline oxides' values were calculated beforehand in the DFT code, with the same PAW files. A threshold shift is the vacuum step of a blank, which is the same stack with a layer of HfO₂, less this stack's. In trials with P alone, no chain of bonds joined the silica to the hafnia in 3 of 16 cells. The shift of such a cell is that of two separate faces with the oxide between them, and not of a bonded gate stack.", "check_against_measurements": "This method missed its check: for six elements, differences between mean shifts were 0.32 V off, where 0.25 was allowed and predicting no change gives 0.44. That supports a large change's direction, and not its size. The other quantities are unchecked. No measured shift was compared for P.", "limits": "There is no silicon channel, gate metal or fixed charge, and the layer was put at the interface by hand. The potentials have no explicit long-range electrostatics. PET-MAD's energies favour large dipoles more than r²SCAN's do, so it probably exaggerates differences between layers. The slab's free faces can set its gap. The melt's height is fixed by an assumed volume for each oxide, which the added thickness mostly repeats.", "note": "This is one small glass. Its step scatters from glass to glass by 0.6 to 1.2 V, depending on the layer, so only the mean of many is a prediction. A state's shares are as the DFT code divides it among the atoms, and another division would give other shares.", "zero_of_the_shifts": "The blank only adds HfO₂ to HfO₂, which should shift nothing, yet its vacuum step lies 0.26 ± 0.05 V from that of the stack with no layer, for an unknown cause. So the zero of these shifts is unsure by about that much, and those from the blank were mostly more negative than the measured ones.", "threshold_shift_of_all_cells_V": {"mean": -0.51, "standard_error": 0.103, "cells": 127, "mean_from_the_stack_with_no_layer": -0.246}, "r2SCAN": {"vacuum_step_hafnia_less_silica_eV": -2.14, "slab_gap_eV": 4.194, "highest_filled_state_shares": {"Si": 0.0, "O": 0.96, "Hf": 0.01, "P": 0.02, "La": 0.01}, "lowest_empty_state_shares": {"Si": 0.0, "O": 0.39, "Hf": 0.6, "P": 0.0, "La": 0.0}, "threshold_shift_V": 0.667, "largest_force_left_eV_per_angstrom": 0.072, "dopants": {"La": {"effective_coordination_number": 5.83, "oxygen_bond_angstrom": 2.467, "share_of_its_oxygens_on_Si": 0.0, "share_of_its_oxygens_on_Hf": 0.5}, "P": {"effective_coordination_number": 3.89, "oxygen_bond_angstrom": 1.539, "share_of_its_oxygens_on_Si": 0.0, "share_of_its_oxygens_on_Hf": 0.65}}, "Si_O_Si_bridges": 48, "oxygens_on_one_Si": 0, "O_O_bonds": 0}, "structure_from_the_learned_potentials": {"cell_angstrom": [10.5, 10.5, 30.0], "elements": "Si Si O O O O O Si O O Si O O O Si O O O Si O O Si Si O O O O Si O O O O Si O Si O Si O Si O O O O O Si O Si Si Si O O Si Si O O O O O O Si O O O O O Si O Si Si O Si O O O O Hf O Hf Hf Hf O O O O O O Hf Hf Hf O O O Hf Hf Hf O O O O O Hf O O O O Hf Hf O O Hf O Hf O O O Hf Hf O O O Hf Hf O O Hf O Hf Hf O Hf O Hf O O O O O O O O O O O O P O O P O O O P O O La P O P O O O P O La O O O O O O", "tags": "00011101010000001100100100011011000111101101111110000000010110110001011022212212211211211212211211212222111122221212121212111122212211111111222211111111111111111111111111", "positions_angstrom": [[7.484, 8.54, 6.079], [7.099, 0.85, 6.068], [1.597, 6.34, 5.737], [5.493, 0.421, 11.741], [5.521, 4.295, 12.064], [8.296, 0.033, 11.38], [4.735, 9.194, 8.746], [1.892, 8.948, 11.519], [6.748, 2.186, 5.201], [0.343, 0.873, 10.895], [2.865, 2.581, 6.204], [6.34, 3.605, 7.312], [8.898, 7.745, 6.126], [1.711, 3.65, 5.767], [1.023, 4.974, 6.378], [5.766, 0.5, 6.968], [2.919, 4.958, 12.18], [8.096, 4.806, 11.827], [5.43, 6.338, 5.843], [4.28, 2.982, 5.564], [7.08, 2.424, 11.004], [6.027, 9.98, 8.218], [9.657, 0.68, 7.898], [9.923, 3.129, 11.295], [5.428, 6.012, 7.458], [2.886, 7.628, 7.694], [1.308, 4.886, 7.98], [4.001, 3.84, 11.708], [1.674, 6.202, 10.167], [9.919, 5.189, 6.187], [6.667, 0.337, 9.412], [0.288, 5.485, 12.293], [6.574, 5.019, 8.095], [10.076, 2.051, 8.692], [5.82, 3.424, 5.771], [1.652, 2.95, 9.981], [6.887, 0.804, 10.936], [3.698, 2.328, 12.296], [1.766, 6.039, 11.787], [6.456, 7.503, 5.413], [3.593, 1.127, 10.006], [9.821, 5.2, 9.858], [7.07, 8.876, 7.627], [2.109, 7.537, 12.324], [6.829, 4.039, 11.131], [6.598, 4.725, 9.672], [9.653, 4.713, 11.396], [3.895, 0.844, 11.6], [9.769, 10.177, 10.709], [3.097, 2.569, 7.804], [2.08, 8.963, 5.608], [1.762, 10.338, 6.438], [2.645, 7.499, 6.089], [8.332, 1.097, 7.088], [2.472, 10.2, 7.882], [7.482, 9.965, 5.268], [10.321, 6.966, 8.137], [2.472, 8.754, 10.032], [4.007, 6.961, 5.4], [0.572, 5.847, 9.058], [2.831, 10.188, 12.112], [2.395, 1.121, 5.683], [9.523, 10.044, 9.086], [4.025, 3.706, 10.069], [0.201, 0.15, 6.768], [9.241, 6.435, 7.016], [7.943, 5.784, 7.708], [0.214, 2.293, 10.176], [3.154, 8.936, 8.616], [0.221, 9.032, 11.406], [3.103, 2.561, 9.392], [5.884, 4.93, 5.115], [5.618, 4.167, 22.868], [5.62, 7.668, 22.862], [8.146, 0.674, 23.063], [0.416, 7.549, 20.792], [8.143, 7.672, 23.06], [4.362, 0.667, 24.446], [5.571, 0.598, 20.657], [9.611, 4.17, 24.458], [2.892, 7.664, 23.053], [4.274, 9.433, 20.971], [2.598, 4.066, 20.355], [0.371, 0.68, 22.864], [1.584, 5.963, 21.271], [6.795, 5.819, 21.23], [4.363, 4.165, 24.451], [8.058, 5.49, 19.493], [6.137, 7.83, 17.274], [5.651, 2.419, 24.826], [6.793, 9.456, 21.187], [0.367, 4.168, 22.875], [9.612, 7.67, 24.446], [5.723, 4.055, 17.237], [0.536, 4.292, 20.597], [3.212, 2.413, 24.88], [1.344, 9.413, 21.198], [1.791, 0.595, 19.14], [0.403, 9.422, 24.809], [7.553, 8.321, 15.872], [1.78, 9.418, 23.341], [0.369, 7.666, 22.864], [2.896, 0.67, 23.055], [3.213, 9.415, 24.867], [8.971, 1.123, 20.754], [0.339, 0.536, 20.6], [5.219, 4.314, 20.732], [4.336, 6.144, 20.553], [8.462, 5.925, 24.879], [9.615, 0.671, 24.449], [5.622, 0.678, 22.866], [1.776, 2.418, 23.354], [9.918, 10.357, 18.643], [5.651, 9.418, 24.813], [4.468, 2.38, 20.879], [7.028, 5.92, 23.351], [3.03, 2.328, 19.367], [8.143, 4.171, 23.072], [2.981, 6.609, 17.3], [3.213, 5.92, 24.877], [5.716, 7.774, 20.64], [7.03, 9.422, 23.35], [1.194, 2.291, 20.958], [1.925, 7.703, 19.456], [3.113, 9.436, 19.321], [6.967, 2.514, 21.292], [4.36, 7.665, 24.441], [1.775, 5.915, 23.354], [8.464, 9.421, 24.878], [2.798, 5.803, 19.198], [0.402, 5.922, 24.825], [7.027, 2.421, 23.356], [7.517, 9.438, 18.282], [5.943, 5.91, 16.835], [9.27, 8.472, 19.966], [7.441, 3.217, 16.566], [4.783, 8.299, 18.798], [4.177, 4.101, 18.636], [7.096, 1.512, 19.187], [4.319, 0.676, 19.042], [8.464, 2.42, 24.885], [5.651, 5.919, 24.818], [0.403, 2.417, 24.828], [2.892, 4.166, 23.068], [3.028, 7.94, 16.429], [2.048, 7.682, 15.324], [8.889, 4.884, 17.704], [8.945, 9.164, 18.625], [9.651, 9.766, 15.622], [2.388, 1.627, 15.231], [9.701, 7.231, 15.197], [2.891, 2.859, 15.966], [9.65, 5.888, 20.654], [2.303, 4.165, 15.474], [0.759, 0.675, 16.692], [8.03, 2.174, 20.183], [4.43, 2.987, 16.073], [8.931, 3.597, 16.753], [4.503, 8.201, 16.08], [2.555, 9.185, 17.266], [0.953, 5.075, 18.739], [9.082, 8.395, 15.894], [2.343, 2.577, 17.443], [0.717, 5.709, 16.149], [9.72, 2.436, 17.359], [6.54, 4.199, 19.187], [9.621, 4.08, 15.49], [9.491, 8.128, 17.512], [6.974, 7.09, 19.057], [8.937, 3.426, 19.998]]}, "structure_after_r2SCAN": {"cell_angstrom": [10.5, 10.5, 30.0], "elements": "Si Si O O O O O Si O O Si O O O Si O O O Si O O Si Si O O O O Si O O O O Si O Si O Si O Si O O O O O Si O Si Si Si O O Si Si O O O O O O Si O O O O O Si O Si Si O Si O O O O Hf O Hf Hf Hf O O O O O O Hf Hf Hf O O O Hf Hf Hf O O O O O Hf O O O O Hf Hf O O Hf O Hf O O O Hf Hf O O O Hf Hf O O Hf O Hf Hf O Hf O Hf O O O O O O O O O O O O P O O P O O O P O O La P O P O O O P O La O O O O O O", "tags": "00011101010000001100100100011011000111101101111110000000010110110001011022212212211211211212211211212222111122221212121212111122212211111111222211111111111111111111111111", "positions_angstrom": [[7.484, 8.54, 6.079], [7.099, 0.85, 6.068], [1.597, 6.34, 5.737], [5.479, 0.426, 11.742], [5.492, 4.292, 12.072], [8.285, 0.047, 11.386], [4.735, 9.194, 8.746], [1.885, 8.945, 11.512], [6.748, 2.186, 5.201], [0.326, 0.876, 10.9], [2.865, 2.581, 6.204], [6.34, 3.605, 7.312], [8.898, 7.745, 6.126], [1.711, 3.65, 5.767], [1.023, 4.974, 6.378], [5.766, 0.5, 6.968], [2.877, 4.938, 12.199], [8.071, 4.811, 11.813], [5.43, 6.338, 5.843], [4.28, 2.982, 5.564], [7.053, 2.431, 10.994], [6.027, 9.98, 8.218], [9.657, 0.68, 7.898], [9.916, 3.136, 11.291], [5.428, 6.012, 7.458], [2.886, 7.628, 7.694], [1.308, 4.886, 7.98], [3.974, 3.836, 11.709], [1.651, 6.185, 10.181], [9.919, 5.189, 6.187], [6.661, 0.337, 9.413], [0.236, 5.506, 12.295], [6.574, 5.019, 8.095], [10.076, 2.051, 8.692], [5.82, 3.424, 5.771], [1.644, 2.949, 9.986], [6.872, 0.809, 10.936], [3.672, 2.324, 12.299], [1.737, 6.036, 11.798], [6.456, 7.503, 5.413], [3.586, 1.133, 10.005], [9.809, 5.192, 9.842], [7.07, 8.876, 7.627], [2.122, 7.532, 12.309], [6.797, 4.043, 11.129], [6.573, 4.734, 9.674], [9.622, 4.714, 11.373], [3.884, 0.842, 11.594], [9.758, 10.18, 10.711], [3.097, 2.569, 7.804], [2.08, 8.963, 5.608], [1.762, 10.338, 6.438], [2.645, 7.499, 6.089], [8.332, 1.097, 7.088], [2.472, 10.2, 7.882], [7.482, 9.965, 5.268], [10.321, 6.966, 8.137], [2.463, 8.751, 10.028], [4.007, 6.961, 5.4], [0.565, 5.841, 9.054], [2.826, 10.182, 12.111], [2.395, 1.121, 5.683], [9.516, 10.049, 9.089], [4.008, 3.713, 10.074], [0.201, 0.15, 6.768], [9.241, 6.435, 7.016], [7.943, 5.784, 7.708], [0.207, 2.294, 10.177], [3.154, 8.936, 8.616], [0.216, 9.035, 11.405], [3.093, 2.564, 9.39], [5.884, 4.93, 5.115], [4.367, 3.986, 22.362], [4.369, 7.486, 22.355], [6.894, 0.492, 22.556], [-0.804, 7.355, 20.277], [6.892, 7.49, 22.553], [3.11, 0.486, 23.939], [4.352, 0.418, 20.139], [8.36, 3.988, 23.951], [1.64, 7.483, 22.546], [3.045, 9.262, 20.453], [1.359, 3.895, 19.827], [-0.88, 0.499, 22.358], [0.359, 5.786, 20.771], [5.561, 5.64, 20.72], [3.112, 3.984, 23.945], [6.84, 5.333, 18.992], [4.92, 7.676, 16.733], [4.4, 2.238, 24.319], [5.57, 9.271, 20.668], [-0.884, 3.986, 22.368], [8.36, 7.489, 23.94], [4.5, 3.908, 16.717], [-0.692, 4.114, 20.091], [1.961, 2.232, 24.374], [0.066, 9.234, 20.705], [0.569, 0.434, 18.646], [-0.848, 9.241, 24.302], [6.299, 8.191, 15.295], [0.529, 9.237, 22.835], [-0.882, 7.485, 22.358], [1.644, 0.489, 22.549], [1.962, 9.234, 24.36], [7.744, 0.944, 20.254], [-0.884, 0.369, 20.089], [3.999, 4.145, 20.206], [3.11, 5.973, 20.021], [7.211, 5.744, 24.373], [8.364, 0.49, 23.943], [4.371, 0.496, 22.36], [0.524, 2.236, 22.848], [8.697, 10.177, 18.12], [4.4, 9.237, 24.307], [3.255, 2.211, 20.362], [5.776, 5.738, 22.844], [1.813, 2.154, 18.862], [6.892, 3.989, 22.565], [1.735, 6.482, 16.781], [1.962, 5.739, 24.371], [4.481, 7.594, 20.108], [5.779, 9.241, 22.843], [-0.031, 2.114, 20.49], [0.73, 7.546, 18.973], [1.895, 9.277, 18.788], [5.752, 2.341, 20.778], [3.109, 7.483, 23.934], [0.524, 5.733, 22.847], [7.213, 9.24, 24.371], [1.563, 5.637, 18.667], [-0.849, 5.741, 24.319], [5.776, 2.24, 22.85], [6.316, 9.244, 17.723], [4.705, 5.754, 16.316], [8.073, 8.175, 19.313], [6.219, 3.084, 16.04], [3.58, 8.154, 18.27], [2.962, 3.928, 18.131], [5.879, 1.33, 18.673], [3.109, 0.51, 18.529], [7.212, 2.239, 24.378], [4.4, 5.738, 24.311], [-0.848, 2.236, 24.322], [1.641, 3.985, 22.562], [1.806, 7.802, 15.91], [0.815, 7.577, 14.809], [7.663, 4.748, 17.192], [7.752, 8.968, 18.031], [8.354, 9.713, 15.031], [1.112, 1.571, 14.679], [8.463, 7.196, 14.514], [1.637, 2.757, 15.472], [8.417, 5.687, 20.194], [1.036, 4.084, 15.073], [-0.488, 0.557, 16.115], [6.808, 1.992, 19.67], [3.176, 2.88, 15.551], [7.702, 3.483, 16.215], [3.277, 8.052, 15.556], [1.341, 9.048, 16.752], [-0.294, 4.965, 18.255], [7.822, 8.318, 15.256], [1.13, 2.386, 16.941], [-0.571, 5.669, 15.579], [8.514, 2.321, 16.796], [5.326, 4.038, 18.665], [8.365, 3.994, 14.952], [8.3, 8.007, 16.854], [5.737, 6.908, 18.527], [7.713, 3.24, 19.477]]}, "run_times": ["melt and quench of 2 cells with the learned potential PET-MAD, 64 runs (170 atoms): 2,454 to 5,757 s each on 4 vCPUs (AMD EPYC, Intel Xeon).", "r²SCAN relaxation, 128 runs (170 atoms): 108 to 1,222 s each on 16 vCPUs (AMD EPYC, Intel Xeon).", "HSE06 single point, 4 runs (170 atoms): 408 to 921 s each on 16 vCPUs (AMD EPYC, Intel Xeon)."]}